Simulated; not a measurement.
{"formula": "Sr2MoO4", "space_group": "Immm", "property": "core-level shift in X-ray photoemission", "of": {"line": "Sr 3d", "reference": "strontium, in space group 225"}, "method": {"name": "r²SCAN without a U or spin–orbit coupling, with a core electron taken out of one atom in a supercell of 42 atoms, and the valence electrons relaxed (ΔSCF). Our own script subtracts the reference crystal's result", "program": "VASP 6.6.1", "known_error": "Our only tests on magnets were ten lines of Fe, Co, Ni, NiO, Co₃Sn₂S₂, CuBi₂O₄ and VN (to which r²SCAN gives moments), of which divalent Cu's lay 1.5 eV below the measured one, and the others from 0.7 below to 0.4 above, while in ionic oxides without moments most lines were about 1 eV too high."}, "notes": ["A positive shift is a higher binding energy than the reference's. The initial-state part is from the level's depth in the ground state, and the screening part is positive where the hole is screened less well than in the reference. Satellites, vibrations and surfaces are left out.", "The level's depth is from the crystal's own cell, and the screening part from two runs of the supercell with the same settings, with the hole and without. There the hole's atom is a species of its own, and the others may have softer PAW files.", "The reference was calculated at its measured structure.", "The remaining notes are on the crystal's structure and ground state.", "r²SCAN+U can choose the wrong magnetic order, or give one to a crystal that really has none.", "With a U, an order of the d orbitals can distort a crystal far more than it really does."], "caution": "Some of these results are doubtful; see the notes after them.", "structure": {"cell": {"a": 3.89, "b": 4.021, "c": 12.801}, "sites": [["Sr", "4i", 0, 0, 0.352], ["Mo", "2a", 0, 0, 0], ["O", "2b", 0, 0.5, 0.5], ["O", "2d", 0.5, 0, 0.5], ["O", "4i", 0, 0, 0.1632]], "relaxed_in": "r²SCAN+U (U = 2.7 eV on Mo)", "starting_structure": "a calculated one from the Materials Project"}, "values": {"binding_energy_from_the_fermi_level_eV": 133.33, "binding_energy_shift_eV": -0.87, "initial_state_part_eV": -1.81, "screening_part_eV": 0.94, "counted_from": "the Fermi level", "reference_counted_from": "the Fermi level"}, "ground_state": {"method": "r²SCAN+U", "program": "our DFT code", "energy_above_hull_meV_per_atom": 6, "magnetic_order": "antiferromagnetic", "kind_of_order_is_decided_in_this_method": false}, "notes_on_the_results": {"notes": ["The spins were started in the crystal's antiferromagnetic order, but without its U. The reference, strontium, is calculated with no moments allowed, so any shift includes what the moments themselves do.", "A magnetic oxide or halide that has no gap here may be a false metal, whose orbitals can rearrange throughout the supercell once the hole lowers the symmetry, and so make the hole too cheap. A cell of 14 atoms gives the same cost within 0.2 eV, which shows no sign of such a rearrangement. It doesn't tell whether the real crystal has a gap.", "The crystal has too few states at the Fermi level to take the hole's electron, so the supercell is left charged, with no correction for that. The energies may be too low by 0.1 to 0.3 eV.", "The remaining notes are on the crystal's structure and ground state.", "The crystal's relaxation began in space group I4/mmm with 7 atoms in the primitive cell, and didn't keep that symmetry.", "The magnetic order is undecided, since the states that were compared may fill their orbitals differently.", "Against the structure on which the magnetic orders were first compared, the lowest one's relaxation strains the crystal by up to 1.7%.", "The crystal comes out as a metal with its U, which suits insulators: a U favours moments, and an order of charges or orbitals that would open a gap can be missed."]}, "run_times": {"this_property": ["VASP, r²SCAN ground state with its core levels, 2 runs: 19 s (1 atom, 16×16×16 k-mesh) and 14 min (14 atoms, 480 k-points, spin-polarised) on 16 vCPUs (AMD EPYC).", "VASP, r²SCAN ΔSCF core-level binding energy from a ground state and a core-hole run, 4 runs: from 4.0 min (14 atoms, 120 k-points, spin-polarised) to 17 min (42 atoms, 45 k-points, spin-polarised) on 16 vCPUs, summing to 50 min.", "Together these used 17 vCPU-hours.", "Its runs, timed or not, include those on its reference."]}}